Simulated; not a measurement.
{"material": "amorphous SiO₂/largely crystalline HfO₂ with an oxide layer of 75% Ba and 25% Ta", "family": "dipole layers between amorphous silica and largely crystalline hafnia", "design": {"dopant": "Ta", "codopant": "Ba", "share": 75}, "added_cations_1e14_per_cm2": {"Ba": 5.44, "Ta": 1.81}, "method": "Learned potentials made this structure. NEP89 quenched the two films, and PET-MAD relaxed them, and then, with every mass set to 25 u, melted the middle of the stack at 5000 K, held it at 3200 K for 4.5 ps, cooled it to 1400 K in 9 ps and then to 100 K, and relaxed it. r²SCAN at 500 eV (PAW, Γ point, dipole correction) then relaxed it for up to 12 steps, towards 0.12 eV/Å. Atoms tagged 0 stayed where the potentials put them, and those tagged 2 moved as one body. The undoped stacks' and crystalline oxides' values were calculated beforehand in the DFT code, with the same PAW files. A threshold shift is the vacuum step of a blank, which is the same stack with a layer of HfO₂, less this stack's.", "check_against_measurements": "This method missed its check: for six elements, differences between mean shifts were 0.32 V off, where 0.25 was allowed and predicting no change gives 0.44. That supports a large change's direction, and not its size. The other quantities are unchecked. No measured shift was compared for Ba.", "limits": "There is no silicon channel, gate metal or fixed charge, and the layer was put at the interface by hand. The potentials have no explicit long-range electrostatics. PET-MAD's energies favour large dipoles more than r²SCAN's do, so it probably exaggerates differences between layers. The slab's free faces can set its gap. The melt's height is fixed by an assumed volume for each oxide, which the added thickness mostly repeats.", "note": "This is one small glass. Its step scatters from glass to glass by 0.6 to 1.2 V, depending on the layer, so only the mean of many is a prediction. A state's shares are as the DFT code divides it among the atoms, and another division would give other shares.", "zero_of_the_shifts": "The blank only adds HfO₂ to HfO₂, which should shift nothing, yet its vacuum step lies 0.26 ± 0.05 V from that of the stack with no layer, for an unknown cause. So the zero of these shifts is unsure by about that much, and those from the blank were mostly more negative than the measured ones.", "threshold_shift_of_all_cells_V": {"mean": -1.09, "standard_error": 0.079, "cells": 127, "mean_from_the_stack_with_no_layer": -0.825}, "r2SCAN": {"vacuum_step_hafnia_less_silica_eV": -0.117, "slab_gap_eV": 4.196, "highest_filled_state_shares": {"O": 0.95, "Si": 0.01, "Hf": 0.01, "Ba": 0.02, "Ta": 0.01}, "lowest_empty_state_shares": {"O": 0.69, "Si": 0.22, "Hf": 0.01, "Ba": 0.08, "Ta": 0.0}, "threshold_shift_V": -1.408, "largest_force_left_eV_per_angstrom": 0.097, "dopants": {"Ba": {"effective_coordination_number": 5.46, "oxygen_bond_angstrom": 2.707, "share_of_its_oxygens_on_Si": 0.54, "share_of_its_oxygens_on_Hf": 0.46}, "Ta": {"effective_coordination_number": 4.47, "oxygen_bond_angstrom": 1.916, "share_of_its_oxygens_on_Si": 0.2, "share_of_its_oxygens_on_Hf": 0.5}}, "Si_O_Si_bridges": 42, "oxygens_on_one_Si": 12, "O_O_bonds": 0}, "structure_from_the_learned_potentials": {"cell_angstrom": [10.5, 10.5, 30.0], "elements": "O Si Si O O O Si O O O O Si O Si Si O Si Si O O O Si Si O O O O O O O O O Si O O O Si Si O O O Si O O O O Si O Si O Si O O O O Si O O Si Si O O Si Si O O Si O Si O O O Hf O O Hf O O Hf O O O Hf Hf Hf O O Hf O O Hf O O Hf O O O Hf O O O O O O Hf Hf O O O O O O O O O O O Hf Hf O O O O O O Hf Hf O O Hf O O Hf Hf Hf O O O O Hf O Hf Hf Hf O O Ba Ba O Ta O O Ba O Ba Ba Ta O Ba O O O O", "tags": "1101111001111010111110111011011110010100000000110000011001111100100100001221221122211221221112221111111221112112122212211121221222112222211112211111111111111111111", "positions_angstrom": [[1.212, 2.411, 9.874], [1.568, 8.072, 9.584], [0.545, 3.571, 8.995], [9.294, 5.471, 14.705], [10.476, 4.603, 10.063], [5.681, 2.955, 12.401], [4.648, 1.811, 11.847], [4.433, 6.752, 5.408], [5.133, 9.379, 5.904], [7.237, 9.636, 9.828], [4.824, 5.488, 9.599], [8.73, 5.845, 13.257], [8.217, 7.404, 13.105], [8.955, 9.348, 7.044], [3.786, 0.352, 14.581], [5.259, 4.156, 5.464], [9.968, 6.006, 10.603], [9.348, 1.955, 17.629], [4.062, 0.913, 13.027], [3.364, 2.496, 11.16], [7.626, 4.723, 12.802], [8.358, 6.497, 8.298], [0.46, 10.047, 11.607], [5.17, 5.575, 12.383], [1.327, 3.452, 12.497], [4.256, 7.725, 7.845], [8.567, 6.395, 9.902], [5.967, 7.773, 15.282], [6.817, 6.023, 8.222], [2.466, 1.045, 15.364], [9.975, 5.844, 12.195], [5.318, 0.81, 10.729], [6.251, 0.445, 9.472], [9.848, 2.943, 8.02], [9.446, 10.3, 8.258], [10.38, 9.193, 12.876], [4.066, 5.213, 5.842], [1.758, 2.361, 11.429], [5.896, 3.523, 7.874], [5.955, 1.586, 5.948], [10.474, 4.151, 5.731], [6.244, 3.152, 6.328], [1.408, 8.662, 8.081], [2.59, 8.597, 5.841], [10.284, 9.016, 6.119], [8.441, 7.936, 7.618], [6.229, 4.482, 11.925], [9.633, 0.053, 10.805], [6.064, 0.06, 6.562], [7.864, 3.404, 6.142], [1.165, 8.214, 6.548], [2.559, 4.74, 5.394], [1.379, 4.453, 7.897], [7.601, 1.412, 9.374], [1.193, 0.928, 12.081], [1.242, 4.994, 6.346], [0.971, 6.608, 6.377], [2.715, 6.913, 9.629], [8.978, 8.772, 13.75], [8.594, 0.103, 9.596], [8.383, 1.991, 16.338], [6.74, 4.22, 10.364], [9.262, 3.897, 6.806], [3.867, 6.323, 8.635], [1.593, 9.286, 10.684], [5.434, 0.229, 8.062], [4.122, 8.143, 6.247], [0.295, 7.267, 10.093], [6.134, 4.733, 8.935], [9.126, 5.378, 7.448], [7.634, 10.082, 6.405], [3.843, 5.244, 7.441], [4.074, 2.282, 19.145], [5.638, 7.591, 22.789], [5.637, 10.314, 22.596], [8.938, 6.604, 16.447], [9.137, 7.59, 22.788], [7.389, 5.104, 24.55], [0.429, 7.156, 19.098], [5.765, 3.51, 18.881], [9.14, 10.314, 22.596], [0.387, 2.664, 24.6], [9.138, 3.811, 24.177], [9.227, 4.718, 20.465], [7.273, 2.306, 19.412], [3.887, 5.105, 24.551], [9.136, 2.34, 22.788], [3.85, 7.5, 19.284], [3.887, 7.913, 24.603], [7.387, 2.663, 24.606], [9.075, 10.245, 20.477], [1.829, 8.668, 19.151], [8.964, 3.223, 18.619], [9.139, 9.06, 24.179], [0.388, 7.912, 24.602], [0.388, 10.355, 24.553], [0.308, 6.197, 20.929], [2.073, 4.602, 20.445], [3.929, 7.533, 17.268], [5.655, 6.213, 18.812], [7.336, 6.229, 20.941], [7.39, 9.053, 20.788], [0.402, 0.542, 20.836], [0.386, 5.105, 24.551], [2.138, 3.81, 24.177], [7.446, 7.559, 19.391], [4.065, 6.265, 20.943], [5.745, 0.949, 18.973], [7.387, 10.353, 24.553], [3.909, 1.047, 20.903], [1.718, 3.718, 15.663], [9.139, 5.064, 22.593], [3.918, 3.714, 20.627], [2.138, 10.313, 22.596], [5.638, 5.065, 22.594], [5.638, 2.34, 22.79], [7.429, 1.032, 20.971], [5.638, 3.811, 24.178], [7.387, 6.476, 23.077], [2.216, 6.087, 19.12], [9.058, 6.021, 18.878], [9.486, 8.564, 19.517], [2.138, 2.339, 22.788], [7.437, 3.725, 20.79], [3.888, 2.664, 24.603], [3.887, 1.224, 23.079], [5.646, 4.929, 20.442], [7.388, 7.912, 24.605], [2.137, 5.064, 22.594], [2.138, 9.06, 24.178], [0.351, 3.641, 20.612], [3.826, 9.032, 20.669], [0.387, 6.475, 23.076], [5.638, 9.061, 24.179], [0.386, 1.224, 23.078], [2.137, 7.591, 22.786], [3.888, 10.354, 24.554], [8.723, 0.766, 18.649], [5.68, 8.66, 19.048], [2.258, 10.331, 20.295], [7.678, 7.826, 17.414], [7.387, 1.225, 23.079], [3.887, 6.476, 23.077], [5.602, 10.065, 20.484], [0.349, 1.683, 17.128], [9.433, 8.295, 15.238], [5.622, 8.49, 12.937], [7.044, 10.04, 16.382], [7.89, 9.92, 13.738], [2.214, 2.471, 16.899], [2.252, 3.351, 18.659], [4.074, 2.519, 17.054], [10.362, 2.381, 14.342], [0.293, 6.944, 17.134], [2.854, 5.208, 13.702], [1.826, 8.997, 16.355], [5.531, 6.545, 16.566], [3.449, 9.288, 14.379], [6.114, 3.219, 15.536], [2.679, 0.776, 18.583], [4.567, 5.302, 15.627], [5.161, 0.706, 15.303], [7.174, 5.456, 16.508]]}, "structure_after_r2SCAN": {"cell_angstrom": [10.5, 10.5, 30.0], "elements": "O Si Si O O O Si O O O O Si O Si Si O Si Si O O O Si Si O O O O O O O O O Si O O O Si Si O O O Si O O O O Si O Si O Si O O O O Si O O Si Si O O Si Si O O Si O Si O O O Hf O O Hf O O Hf O O O Hf Hf Hf O O Hf O O Hf O O Hf O O O Hf O O O O O O Hf Hf O O O O O O O O O O O Hf Hf O O O O O O Hf Hf O O Hf O O Hf Hf Hf O O O O Hf O Hf Hf Hf O O Ba Ba O Ta O O Ba O Ba Ba Ta O Ba O O O O", "tags": "1101111001111010111110111011011110010100000000110000011001111100100100001221221122211221221112221111111221112112122212211121221222112222211112211111111111111111111", "positions_angstrom": [[1.242, 2.428, 9.853], [1.602, 8.093, 9.574], [0.545, 3.571, 8.995], [9.653, 5.23, 14.606], [10.452, 4.623, 10.007], [5.77, 2.996, 12.332], [4.736, 1.85, 11.777], [4.433, 6.752, 5.408], [5.133, 9.379, 5.904], [7.287, 9.624, 9.817], [4.82, 5.472, 9.596], [8.981, 5.726, 13.24], [8.489, 7.29, 13.166], [8.955, 9.348, 7.044], [4.118, 0.236, 14.42], [5.259, 4.156, 5.464], [10.012, 6.036, 10.566], [9.848, 1.736, 17.52], [4.074, 1.055, 12.979], [3.489, 2.468, 10.965], [7.842, 4.642, 12.749], [8.358, 6.497, 8.298], [0.583, 10.076, 11.561], [5.444, 5.662, 12.333], [1.58, 3.503, 12.432], [4.256, 7.725, 7.845], [8.589, 6.429, 9.903], [6.41, 7.615, 15.23], [6.817, 6.023, 8.222], [2.889, 0.848, 15.352], [10.166, 5.809, 12.133], [5.42, 0.782, 10.742], [6.3, 0.428, 9.456], [9.848, 2.943, 8.02], [9.446, 10.3, 8.258], [10.63, 9.11, 12.779], [4.066, 5.213, 5.842], [1.903, 2.384, 11.362], [5.896, 3.523, 7.874], [5.955, 1.586, 5.948], [10.474, 4.151, 5.731], [6.244, 3.152, 6.328], [1.408, 8.662, 8.081], [2.59, 8.597, 5.841], [10.284, 9.016, 6.119], [8.441, 7.936, 7.618], [6.414, 4.493, 11.896], [9.703, 0.048, 10.803], [6.064, 0.06, 6.562], [7.864, 3.404, 6.142], [1.165, 8.214, 6.548], [2.559, 4.74, 5.394], [1.379, 4.453, 7.897], [7.641, 1.404, 9.36], [1.293, 0.971, 12.024], [1.242, 4.994, 6.346], [0.971, 6.608, 6.377], [2.723, 6.912, 9.624], [9.338, 8.637, 13.766], [8.642, 0.104, 9.614], [8.808, 1.822, 16.289], [6.833, 4.228, 10.312], [9.262, 3.897, 6.806], [3.867, 6.323, 8.635], [1.698, 9.345, 10.6], [5.434, 0.229, 8.062], [4.122, 8.143, 6.247], [0.31, 7.319, 10.07], [6.134, 4.733, 8.935], [9.126, 5.378, 7.448], [7.634, 10.082, 6.405], [3.843, 5.244, 7.441], [4.603, 2.06, 19.002], [6.209, 7.346, 22.638], [6.207, 10.069, 22.445], [9.45, 6.403, 16.391], [9.708, 7.346, 22.637], [7.96, 4.86, 24.399], [0.992, 6.914, 18.949], [6.302, 3.295, 18.735], [9.711, 10.069, 22.445], [0.958, 2.419, 24.449], [9.708, 3.567, 24.026], [9.777, 4.482, 20.318], [7.809, 2.095, 19.276], [4.457, 4.86, 24.4], [9.706, 2.095, 22.637], [4.383, 7.281, 19.163], [4.457, 7.668, 24.452], [7.958, 2.418, 24.455], [9.639, 10.012, 20.341], [2.366, 8.438, 19.044], [9.526, 3.002, 18.527], [9.71, 8.816, 24.028], [0.959, 7.668, 24.451], [0.959, 10.11, 24.402], [0.861, 5.953, 20.768], [2.623, 4.382, 20.317], [4.41, 7.351, 17.145], [6.168, 6.006, 18.662], [7.902, 5.995, 20.777], [7.946, 8.827, 20.646], [0.962, 0.307, 20.698], [0.957, 4.86, 24.4], [2.709, 3.566, 24.026], [8.009, 7.354, 19.258], [4.617, 6.032, 20.802], [6.289, 0.732, 18.808], [7.958, 10.109, 24.402], [4.475, 0.819, 20.746], [2.205, 3.571, 15.573], [9.71, 4.82, 22.442], [4.469, 3.487, 20.483], [2.709, 10.069, 22.445], [6.209, 4.82, 22.444], [6.209, 2.095, 22.639], [7.978, 0.8, 20.815], [6.209, 3.566, 24.026], [7.958, 6.231, 22.926], [2.777, 5.859, 18.976], [9.609, 5.796, 18.692], [10.062, 8.324, 19.415], [2.709, 2.094, 22.637], [7.976, 3.496, 20.652], [4.458, 2.419, 24.452], [4.458, 0.98, 22.928], [6.19, 4.706, 20.294], [7.959, 7.668, 24.454], [2.707, 4.82, 22.443], [2.708, 8.816, 24.027], [0.902, 3.418, 20.502], [4.395, 8.809, 20.528], [0.957, 6.23, 22.925], [6.209, 8.816, 24.028], [0.957, 0.98, 22.927], [2.708, 7.346, 22.635], [4.458, 10.11, 24.403], [9.273, 0.527, 18.517], [6.241, 8.455, 18.889], [2.812, 10.1, 20.169], [8.292, 7.702, 17.302], [7.957, 0.98, 22.928], [4.458, 6.231, 22.926], [6.163, 9.848, 20.336], [0.83, 1.512, 16.964], [9.964, 8.066, 15.141], [6.036, 8.457, 12.91], [7.322, 9.882, 16.416], [8.266, 9.795, 13.836], [2.704, 2.295, 16.784], [2.773, 3.128, 18.554], [4.577, 2.299, 16.908], [10.665, 2.464, 14.33], [0.855, 6.72, 16.981], [3.195, 5.202, 13.722], [2.284, 8.875, 16.294], [5.99, 6.33, 16.455], [3.781, 9.182, 14.154], [6.561, 3.0, 15.411], [3.199, 0.552, 18.454], [5.041, 5.093, 15.492], [5.595, 0.498, 14.958], [7.651, 5.292, 16.414]]}, "run_times": ["melt and quench of 2 cells with the learned potential PET-MAD, 64 runs (163 atoms): 2,052 to 5,131 s each on 4 vCPUs (AMD EPYC, Intel Xeon).", "r²SCAN relaxation, 128 runs (163 atoms): 124 to 1,197 s each on 16 vCPUs (AMD EPYC, Intel Xeon).", "HSE06 single point, 4 runs (163 atoms): 412 to 1,347 s each on 16 vCPUs (AMD EPYC, Intel Xeon)."]}